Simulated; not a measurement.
{"formula": "TaCo3Ga2", "space_group": "P-3m1", "property": "orbital make-up of the electronic states", "method": {"name": "r²SCAN, with Löwdin's projections of the states", "program": "our DFT code", "known_error": "In our tests on 61 crystals, our DFT code and VASP agreed within 0.05 eV on a centre and 1 point on a share nine times in ten, but another choice of orbitals often changes a share by 10 to 60% of itself, and typically moves a centre by 0.1 eV, or by 0.3 for an early metal's d and 0.7 for a metal's p."}, "notes": ["Our DFT code projects the states on free atoms' orbitals, made orthogonal by Löwdin's method, and our own script averages over energy, so counts and shares are approximate.", "A shell's centre is the mean energy of the middle 80% of its filled states, over all its element's atoms, and its marks are the means around their 10% and 90% points. Its count includes its share of the bonds, so a formally empty shell has one too.", "Energies are from the Fermi level, and states are counted down to −12 eV, or −17 for Ta 5d, Ga 4s and Ga 4p. A shell may have gaps between its marks, so its centre is a mean and needn't be a level. Weight in a distant band can pull a mark far out, and the centre too.", "Densities of states are of both spins, and are converged to about 5%, except beside narrow peaks and in dips. Those at the Fermi level are averaged over about 0.1 eV, so beside a steep edge they take in its tail.", "The rest of the states lies in shells that aren't named, such as most elements' outer s, or in no orbital, as between the atoms. Most metals' empty p shells aren't projected on, so their neighbours' counts and shares take in part of that weight.", "These states are calculated without spin–orbit coupling, which would split Ta 5d.", "The remaining notes are on the crystal's structure and ground state.", "r²SCAN puts the magnetic metals Cr, Fe and Co too low in energy beside many of their compounds, so one that has been made can seem unstable, most of all where that element is among its competing phases.", "r²SCAN can give a metal moments that are too large, or that the real one lacks, and can choose the wrong order."], "values": {"filled_shells": {"Ta 5d": {"electrons_per_atom": 4.1, "centre_eV": -3.22, "lower_mark_eV": -6.1, "upper_mark_eV": -1.1}, "Co 3d": {"electrons_per_atom": 7.9, "centre_eV": -2.05, "lower_mark_eV": -3.9, "upper_mark_eV": -0.7}, "Ga 4s": {"electrons_per_atom": 1.1, "centre_eV": -7.66, "lower_mark_eV": -10.1, "upper_mark_eV": -3.7}, "Ga 4p": {"electrons_per_atom": 2.5, "centre_eV": -4.04, "lower_mark_eV": -7.9, "upper_mark_eV": -1.2}}, "states_at_the_fermi_level_per_eV_per_atom": 0.22, "mean_states_per_eV_per_atom_in_ranges_from_the_fermi_level": {"−1.5 to 0 eV": 1.08, "−0.3 to 0 eV": 0.38, "0 to 0.3 eV": 0.14, "0 to 1.5 eV": 0.47}, "shares_at_the_fermi_level_percent": {"Co 3d": 52, "Ta 5d": 28, "Ga 4p": 11, "Ga 4s": 1, "the rest": 8}, "states_at_the_fermi_level_per_eV_per_atom_of_its_element": {"Ta 5d": 0.37, "Co 3d": 0.22, "Ga 4s": 0.006, "Ga 4p": 0.071}}, "structure": {"cell": {"a": 4.126, "c": 5.093}, "sites": [["Ta", "1a", 0, 0, 0], ["Co", "1b", 0, 0, 0.5], ["Co", "2d", "1/3", "2/3", 0.1654], ["Ga", "2d", "1/3", "2/3", 0.6655]], "relaxed_in": "r²SCAN", "starting_structure": "a calculated one from the Alexandria database"}, "ground_state": {"method": "r²SCAN", "program": "our DFT code", "energy_above_hull_meV_per_atom": 34, "magnetic_order": "ferromagnetic"}, "notes_on_the_results": {"notes": ["Within 1.5 eV of the Fermi level the density of states, per eV and atom and averaged over about 0.1 eV, is highest (1.68) at the lower end of that range. Within 1.5 eV of the Fermi level it is lowest (0.13) at +0.20 eV."]}, "run_times": {"this_property": ["Our DFT code, r²SCAN single point with density of states (6 atoms, 700 k-points, 4,212-point k-mesh for the density of states, spin-polarised): 26 s on 16 vCPUs (AMD EPYC)."]}}